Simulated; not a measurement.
{"formula": "CaIn6Sn5", "space_group": "Immm", "property": "band gap", "method": {"name": "HSE06, without phonons or spin–orbit coupling", "program": "dft", "known_error": "In our tests HSE06 closed several narrow gaps, of up to 0.3 eV, and an optical one of 0.75 eV. A zero can also be false where the real crystal has a lower symmetry."}, "notes": ["The remaining notes are on the crystal's structure and ground state.", "r²SCAN puts grey tin, the reference for Sn, about 0.1 eV per atom too far below white tin, the metal (against the real difference in Mehl et al., arXiv:2010.07168). So a metal's formation energy can be about 0.1 eV too high for each Sn atom, as our fit to measured intermetallics also finds, with a wide scatter. That changes its energy above the hull only where elemental Sn is a competing phase."], "structure": {"cell": {"a": 4.405, "b": 10.051, "c": 14.544}, "sites": [["Ca", "2a", 0, 0, 0], ["In", "4h", 0, 0.2403, 0.5], ["In", "8l", 0, 0.2432, 0.1682], ["Sn", "2d", 0.5, 0, 0.5], ["Sn", "4i", 0, 0, 0.3413], ["Sn", "4j", 0.5, 0, 0.1814]], "relaxed_in": "r²SCAN", "starting_structure": "a calculated one from the Alexandria database"}, "values": {"band_gap_eV": 0.0, "band_gap_with_spin_orbit_eV": null}, "ground_state": {"method": "r²SCAN", "program": "dft", "energy_above_hull_meV_per_atom": 109, "band_gap_eV": 0.0, "band_gap_with_spin_orbit_eV": 0.0, "magnetic_order": "none"}, "notes_on_the_results": {"notes": ["HSE06 with spin–orbit coupling wasn't run, since so plain a metal would have no gap with it either."]}, "run_times": {"this_property": ["HSE06 single point with band energies (12 atoms, 60 k-points, bands at 11 k-points): 43 s on 16 vCPUs (Intel Xeon)."]}}